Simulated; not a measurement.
{"material": "amorphous Si₈₈Ca₁₂ oxynitride with 51% N", "nominal_atomic_percent": {"Ca": 4.8, "N": 30.58, "O": 29.38, "Si": 35.23}, "how_its_cells_were_made": "The learned potential PET-MAD-S 1.6 cooled 6 melts of about 98 atoms (starting temperature 3600 to 4000 K) at 79 to 89 K/ps, with its pressure corrected to DFT's, to 45% of their starting temperature, and then to 300 K in a few ps. VASP, in r²SCAN+rVV10 without spin, then relaxed each glass's atoms and volume at 0 K. Springs kept the hot anions from pairing. So fast a quench leaves more disorder than a real glass has, and the composition may really crystallise or unmix.", "cell": "Number 1 of 6. One cell's values scatter about the glass's.", "atoms_in_the_cell": {"Ca": 5, "N": 30, "O": 28, "Si": 34}, "structure": {"method": "A learned potential's quench, last relaxed in r²SCAN+rVV10 by our DFT code.", "cubic_cell_side_angstrom": 10.709, "positions_angstrom": {"Ca": [[2.92, 7.16, 3.61], [0.82, 2.7, 4.08], [1.03, 9.02, 6.71], [8.09, 7.49, 5.46], [4.77, 8.74, 7.17]], "N": [[5.41, 4.5, 10.66], [6.77, 0.67, 7.29], [6.19, 7.11, 3.9], [8.83, 6.88, 2.9], [5.21, 10.25, 5.38], [10.04, 8.88, 1.03], [10.19, 4.32, 8.83], [10.51, 3.02, 0.36], [7.79, 4.76, 4.32], [9.85, 9.64, 3.47], [10.11, 4.09, 2.96], [4.07, 4.93, 7.84], [3.48, 5.91, 1.64], [9.14, 9.61, 6.26], [8.87, 10.0, 9.1], [6.82, 5.65, 8.93], [6.17, 2.31, 4.77], [6.49, 6.34, 1.26], [3.63, 3.44, 5.0], [5.86, 4.86, 5.72], [5.86, 2.87, 8.43], [5.36, 4.46, 2.99], [8.42, 2.12, 9.42], [10.37, 3.95, 5.93], [1.3, 5.37, 7.61], [2.79, 7.73, 8.04], [9.11, 6.32, 7.13], [8.05, 2.96, 6.67], [10.23, 1.44, 7.64], [7.12, 8.22, 7.61]], "O": [[8.61, 0.49, 1.77], [0.79, 7.48, 3.27], [2.91, 8.87, 5.24], [1.74, 2.7, 8.66], [2.24, 4.7, 10.09], [9.8, 1.36, 5.03], [6.16, 0.64, 2.5], [1.88, 0.06, 7.76], [7.67, 0.06, 4.36], [0.02, 0.68, 10.27], [4.54, 0.18, 0.67], [2.87, 0.78, 4.7], [0.78, 5.52, 1.28], [4.45, 0.32, 8.97], [4.14, 1.98, 2.74], [3.31, 6.07, 5.83], [1.61, 2.19, 6.24], [4.1, 1.65, 6.89], [3.89, 9.97, 2.98], [8.3, 4.5, 0.21], [0.4, 8.56, 9.1], [2.41, 1.37, 0.03], [2.7, 9.52, 10.12], [0.58, 0.7, 1.97], [1.92, 7.25, 10.65], [7.21, 8.96, 2.22], [8.75, 7.38, 9.71], [1.58, 2.94, 1.9]], "Si": [[6.35, 0.71, 5.41], [7.98, 6.83, 8.3], [7.09, 3.64, 5.46], [0.93, 1.73, 0.68], [9.3, 10.49, 4.87], [7.46, 10.48, 2.64], [9.69, 2.5, 6.35], [8.06, 9.63, 7.6], [7.11, 7.35, 2.49], [9.59, 0.86, 9.15], [1.99, 8.25, 9.44], [4.23, 4.7, 6.12], [6.95, 5.36, 10.63], [7.41, 2.27, 8.07], [0.36, 4.01, 1.61], [10.16, 8.03, 2.63], [1.23, 1.49, 7.69], [5.18, 1.37, 8.01], [5.39, 4.52, 8.92], [2.77, 6.14, 7.48], [10.04, 10.39, 1.88], [4.99, 5.27, 1.45], [9.29, 3.53, 10.03], [10.27, 5.07, 7.22], [6.19, 5.47, 4.12], [3.1, 2.0, 5.73], [4.84, 3.03, 3.77], [1.22, 4.23, 8.92], [2.22, 5.82, 0.58], [3.4, 0.22, 10.24], [4.59, 0.51, 2.2], [3.73, 10.09, 4.61], [9.7, 8.69, 9.99], [9.06, 5.22, 3.36]]}}, "density": {"method": "The volume that VASP's r²SCAN+rVV10 gave after the learned potential's quench.", "known_error": "It was 4% from the measured density (root mean square) in 45 oxide glasses and dense films.", "g_per_cm3": 2.74}, "thermal_conductivity": {"method": "Calculated by the harmonic theory of Allen and Feldman, in r²SCAN+rVV10 without spin, by our plane-wave PAW DFT code. That relaxed the cell's atoms again at its volume, to 0.003 eV/Å, and found its force constants by perturbation theory, at 500 eV and Γ. They were interpolated to 4×4×4 wavevectors, with the long-ranged forces of the Born charges. A mode's diffusivity sums its couplings to the others by the heat flux, and we gave that sum's delta function a Gaussian's standard deviation of 1.6 meV, which is four spacings of the lower half of the modes. The modes have Bose–Einstein statistics, and the structure is frozen at every temperature. Anharmonicity, the long free paths of sound waves, any electrons' heat and a film's interfaces are left out.", "known_error": "It usually reads low, and it failed its check on films. For about 55 bulk oxide glasses at room temperature, it gave a median 0.8 of the measured value, and 0.65 to 1.1 for eight in ten. About a quarter of those were measured as diffusivities, which we multiplied by our own heat capacities. For 19 oxide and nitride films the median was 0.8 too, but that range was 0.5 to 1.6, and it predicted the changes between one laboratory's films no better than assuming none. In–Zn and In–Ga–Zn oxides read 0.45 to 0.75, and no oxide of Hf or Zr could be checked. Other temperatures are nearly unchecked, and the cold values can be much lower still, as Si₃N₄'s was at 100 K.", "cautions": ["Some of these results are doubtful; see the notes after them."], "at_300_k_w_per_m_k": 1.05, "along_x_y_and_z_at_300_k_w_per_m_k": [1.02, 1.07, 1.05], "by_temperature_w_per_m_k": {"100 K": 0.451, "150 K": 0.676, "200 K": 0.839, "250 K": 0.958, "300 K": 1.05, "400 K": 1.17, "500 K": 1.24, "600 K": 1.29}, "notes_on_the_results": {"cautions": ["In this cell, some interpolated modes away from Γ are imaginary, and are left out."]}}, "dielectric_response": {"method": "Perturbation theory in r²SCAN+rVV10 by our DFT code, on a shifted 2×2×2 mesh, with the ions' part from the harmonic modes at Γ. One soft mode can dominate that part in a cell.", "known_error": "These weren't themselves checked against measurements. In 356 oxide cells both constants were a median 2% above those of a method in VASP, whose static constant erred by about 25% against measured oxides. That one was 1.6 to 1.8 times too high for five of nine films with much La or Zr, and only 0.4 to 0.6 of the four highest measured constants, those of Nb₂O₅, SrTa₂O₆, LaLuO₃ and a bismuth borate.", "electronic_dielectric_constant": 3.19, "static_dielectric_constant": 10.8, "mean_born_charges_e": {"Ca": 2.42, "N": -2.25, "O": -1.87, "Si": 3.18}}, "run_times": ["r²SCAN+rVV10 relaxation, perturbation theory with a field and Allen–Feldman sums in our DFT code (97 atoms): 331 s on 16 vCPUs (AMD EPYC)."]}